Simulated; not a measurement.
{"material": "amorphous As₂₇Ge₂₁Si₁₈Se₃₄", "family": "selector and phase-change alloys", "design": {"base": "Se", "second": "As", "second_percent": 27, "third": "Si", "third_percent": 18, "fourth": "Ge", "fourth_percent": 21}, "nominal_atomic_percent": {"As": 27.0, "Ge": 21.0, "Se": 34.0, "Si": 18.0}, "method": "One cell of this glass, which learned potentials quenched from the melt and DFT then relaxed. One cell's values scatter about the glass's. The melts were cooled under a load, which was chosen to bring six trial glasses near their measured densities. So fast a quench leaves more disorder than a real glass has, and the composition may really crystallise or unmix. VASP then calculated the cells in r²SCAN+rVV10 at one k-point, without spin. A cell counts as relaxed if no force is over 0.15 eV/Å. A learned potential proposes how the ions follow a strain or a field, and directions in which it slides are pinned. That can leave one cell's modulus a fifth too high. The moduli are Voigt's averages, an upper bound. Neighbours are counted within 0.4 Å of the sum of their covalent radii but not across four-membered rings, and their means are over the atoms. The mean bond length averages each kind of bond's median. The formation energy is from the elements' crystals and molecules, whose runs had their own cutoff and k-meshes, with no correction. The electrons' responses are plain r²SCAN's. The spectrum is of independent electrons on a finer mesh, with the empty bands raised by HSE06's shift. Tauc's line is fitted where α is 100,000 to 400,000 per cm. The index is at 1550 nm, from that spectrum alone. The index leaves out the defects' absorption, below the Tauc gap or under 0.25 eV in r²SCAN. A nearly gapless cell's index can be a fifth from the others'.", "check_against_measurements": {"summary": "Against measurements on chalcogenide films and glasses, this method's mean error, and its root-mean-square error in a change, were: density 3% low and 4% (32 cases, and 1 with no value); Young's modulus 14% low and 20% (32 cases); index 7% high and 11% (18 cases); dielectric constant κ 4% high and 24% (8 cases, and 2 with no value); Tauc gap 22% low and 29% (27 cases). Over amorphous materials of all sorts, they were 1% high and 2% for 50 bond lengths, and 1% high and 13% for 53 coordination numbers. Between like materials the Tauc gap did no better than predicting no change. There were too few cases to judge dielectric constant κ. No formation energy or thermal conductivity was compared.", "properties": {"density": {"bar": "met", "least_change_taken_as_resolved": "10%"}, "Young's modulus": {"bar": "missed, with an error in a change of 20%, against a bar of 13% and 44% for predicting no change", "least_change_taken_as_resolved": "22%"}, "refractive index": {"bar": "missed, with an error in a change of 11%, against a bar of 3.5% and 22% for predicting no change", "least_change_taken_as_resolved": "13%"}, "mean bond length": {"bar": "missed, with an error in a change of 2.7% among films, against a bar of 2% and 22% for predicting no change", "least_change_taken_as_resolved": "4%"}, "mean coordination number": {"bar": "missed, with an error in a change of 13% (15% among films), against a bar of 10% and 69% for predicting no change", "least_change_taken_as_resolved": "17%"}}, "failed": {"Tauc gap, between like materials": "an error in a change of 29%, against a bar of 9% and 24% for predicting no change"}}, "atoms_in_the_cell": {"As": 26, "Ge": 21, "Se": 34, "Si": 18}, "density_g_per_cm3": 4.302, "youngs_modulus_gpa": 33.065, "mean_coordination": 3.03, "mean_bond_length_angstrom": 2.422, "formation_energy_ev_per_atom": -0.094, "static_dielectric_constant": 14.439, "refractive_index": 3.338, "tauc_gap_ev": 0.943, "bulk_modulus_gpa": 23.406, "shear_modulus_gpa": 13.074, "electronic_dielectric_constant": 9.857, "hse06_gap_between_levels_at_gamma_ev": 1.176, "failures": [], "structure_from_the_learned_potential": {"cubic_cell_side_angstrom": 13.656, "positions_angstrom": {"As": [[12.66, 11.512, 3.706], [2.404, 4.768, 11.357], [1.476, 2.699, 1.176], [3.445, 3.132, 9.826], [5.979, 11.312, 7.366], [3.844, 6.398, 4.496], [1.071, 0.727, 11.764], [11.166, 10.744, 6.341], [2.647, 2.651, 3.409], [11.549, 0.898, 0.364], [12.114, 0.095, 8.353], [3.895, 8.422, 12.67], [6.681, 8.136, 1.439], [9.511, 11.349, 8.065], [10.828, 13.535, 10.456], [12.329, 3.462, 10.516], [8.049, 11.667, 4.135], [11.133, 3.089, 1.363], [8.409, 1.018, 1.933], [10.316, 9.366, 3.029], [13.378, 2.32, 8.63], [12.554, 8.574, 2.148], [7.991, 12.59, 6.506], [7.69, 6.67, 4.361], [10.657, 8.522, 5.38], [8.716, 4.698, 10.935]], "Ge": [[12.363, 1.3, 11.72], [0.4, 12.324, 8.969], [13.318, 10.286, 7.61], [1.971, 8.178, 10.073], [6.216, 13.331, 11.892], [5.601, 7.882, 3.652], [1.482, 7.768, 4.305], [6.288, 1.259, 0.247], [6.686, 10.101, 5.377], [7.608, 2.709, 3.574], [12.021, 11.629, 11.519], [0.899, 11.816, 11.402], [0.112, 0.633, 1.32], [4.854, 10.42, 3.494], [0.853, 3.636, 4.859], [12.829, 6.108, 9.654], [0.378, 4.416, 7.226], [5.278, 5.411, 6.427], [3.936, 6.629, 10.478], [12.142, 7.926, 11.382], [11.728, 7.316, 0.17]], "Se": [[5.041, 13.317, 1.829], [10.135, 0.197, 3.659], [2.359, 9.489, 2.616], [7.757, 7.772, 7.969], [9.53, 3.777, 4.626], [7.817, 8.09, 11.63], [6.813, 4.326, 9.476], [0.964, 12.051, 0.66], [10.946, 11.214, 0.043], [6.377, 1.304, 5.008], [7.979, 11.721, 11.954], [8.536, 2.45, 11.855], [9.757, 6.12, 0.944], [6.157, 5.227, 12.813], [12.819, 1.702, 4.925], [3.386, 6.355, 7.788], [4.097, 12.212, 11.991], [0.639, 8.786, 12.033], [2.3, 13.558, 8.111], [10.836, 5.804, 8.201], [11.056, 9.784, 10.312], [4.146, 3.182, 6.33], [9.336, 2.181, 8.168], [1.637, 9.868, 5.986], [4.172, 2.188, 13.177], [6.188, 4.232, 2.377], [13.354, 5.553, 13.492], [6.205, 0.509, 9.559], [2.184, 13.101, 4.255], [6.206, 10.484, 1.407], [3.126, 5.673, 1.121], [0.254, 7.978, 8.252], [3.312, 10.019, 9.247], [13.208, 5.211, 3.591]], "Si": [[8.319, 8.399, 5.837], [1.714, 1.499, 9.651], [8.812, 7.586, 2.413], [1.311, 10.998, 4.029], [6.011, 7.5, 12.896], [13.244, 4.114, 1.587], [2.727, 4.165, 7.829], [7.589, 9.992, 8.536], [10.922, 2.291, 3.58], [0.05, 13.625, 3.58], [7.652, 2.213, 9.739], [4.019, 4.443, 13.035], [6.775, 13.516, 3.256], [3.966, 4.613, 2.961], [6.956, 10.05, 10.801], [4.588, 10.134, 11.175], [10.295, 3.92, 9.341], [12.746, 10.878, 1.386]]}}, "structure_relaxed_by_dft": {"cubic_cell_side_angstrom": 13.702, "positions_angstrom": {"As": [[12.704, 11.576, 3.757], [2.372, 4.833, 11.383], [1.475, 2.764, 1.259], [3.393, 3.143, 9.881], [5.995, 11.146, 7.143], [3.951, 6.497, 4.529], [1.013, 0.711, 11.841], [11.137, 10.76, 6.346], [2.64, 2.738, 3.47], [11.603, 0.881, 0.416], [12.104, 0.086, 8.37], [3.913, 8.501, 12.75], [6.727, 8.211, 1.585], [9.474, 11.347, 8.069], [10.84, 13.548, 10.476], [12.321, 3.449, 10.635], [8.044, 11.658, 4.127], [11.152, 3.083, 1.38], [8.409, 0.964, 1.918], [10.398, 9.33, 3.068], [13.353, 2.316, 8.703], [12.611, 8.623, 2.116], [7.954, 12.588, 6.494], [7.91, 6.484, 4.377], [10.859, 8.488, 5.403], [8.659, 4.7, 11.002]], "Ge": [[12.342, 1.275, 11.793], [0.385, 12.361, 9.01], [13.378, 10.377, 7.558], [1.985, 8.231, 10.132], [6.267, 13.392, 11.817], [5.881, 7.832, 3.889], [1.596, 7.867, 4.248], [6.504, 1.508, 13.604], [6.786, 9.851, 5.221], [7.636, 2.696, 3.563], [12.088, 11.639, 11.566], [0.93, 11.857, 11.461], [0.138, 0.656, 1.363], [4.914, 11.04, 3.147], [0.789, 3.696, 4.928], [12.942, 6.104, 9.577], [0.324, 4.442, 7.353], [5.307, 5.38, 6.486], [3.957, 6.681, 10.517], [12.179, 7.908, 11.346], [11.775, 7.36, 0.114]], "Se": [[4.934, 13.308, 1.991], [10.133, 0.118, 3.595], [2.442, 9.674, 2.629], [7.81, 7.727, 7.955], [9.571, 3.69, 4.663], [7.833, 8.174, 11.838], [6.759, 4.324, 9.545], [0.982, 12.112, 0.699], [10.975, 11.286, 0.07], [6.405, 1.318, 5.036], [8.055, 11.809, 11.799], [8.444, 2.378, 11.899], [9.787, 6.161, 0.876], [6.127, 5.273, 12.897], [12.815, 1.708, 4.99], [3.375, 6.345, 7.801], [4.173, 12.285, 12.084], [0.616, 8.767, 12.083], [2.288, 13.675, 8.193], [10.82, 5.763, 8.286], [11.061, 9.813, 10.364], [4.122, 3.166, 6.377], [9.365, 2.168, 8.234], [1.675, 9.895, 5.998], [4.239, 2.219, 13.125], [6.225, 4.25, 2.352], [13.436, 5.6, 13.589], [6.162, 0.489, 9.474], [2.108, 13.21, 4.427], [6.35, 10.533, 1.241], [3.135, 5.739, 1.155], [0.275, 8.072, 8.28], [3.355, 10.078, 9.313], [13.177, 5.25, 3.652]], "Si": [[8.523, 8.263, 5.827], [1.65, 1.529, 9.738], [8.916, 7.542, 2.45], [1.322, 11.09, 4.08], [5.989, 7.539, 13.046], [13.252, 4.159, 1.633], [2.682, 4.151, 7.865], [7.575, 9.947, 8.518], [10.952, 2.221, 3.583], [0.014, 13.699, 3.624], [7.595, 2.192, 9.704], [3.967, 4.49, 13.076], [6.774, 13.553, 3.297], [4.007, 4.69, 2.983], [6.968, 10.054, 10.812], [4.621, 10.186, 11.237], [10.3, 3.886, 9.45], [12.782, 10.957, 1.418]]}}, "run_times": ["melt and quench on a learned NEP in LAMMPS, and an anneal on PET-MAD-S 1.6, 6 runs (96 to 101 atoms): 1,351 to 1,449 s each on 4 vCPUs (AMD EPYC).", "r²SCAN+rVV10 relaxation in VASP, 6 runs (96 to 101 atoms): 312 to 866 s each on 16 vCPUs (AMD EPYC, Intel Xeon).", "r²SCAN response to a field in VASP, 3 runs (96 to 99 atoms): 1,369 to 2,503 s each on 16 vCPUs (AMD EPYC, Intel Xeon).", "r²SCAN+rVV10 force constants in VASP, 3 runs (96 to 99 atoms): 321 to 410 s each on 16 vCPUs (Intel Xeon).", "r²SCAN+rVV10 elastic constants in VASP, 6 runs (96 to 101 atoms): 550 to 1,162 s each on 16 vCPUs (AMD EPYC, Intel Xeon).", "HSE06 levels in VASP, 4 runs (96 to 101 atoms): 120 to 299 s each on 16 vCPUs (AMD EPYC, Intel Xeon).", "r²SCAN optical spectrum in VASP, 4 runs (96 to 101 atoms): 361 to 747 s each on 16 vCPUs (AMD EPYC, Intel Xeon).", "r²SCAN response to a field in VASP, with no result: 118 s on 16 vCPUs (AMD EPYC)."]}